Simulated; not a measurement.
{"reaction": "TeCl2 + NH3 → TeCl(NH2) + HCl", "what": "Exchange of Cl in tellurium dichloride with NH3, in the gas", "ligands": {"NH2": "amido"}, "about": "Each species is calculated as one uncharged molecule in vacuum, in its lowest form found, whatever its form in a real solid, liquid or vapour. Molecules are chosen to fill series, and some have never been made.", "series": ["Exchange of Cl in MCl2 with NH3, in the gas", "Exchange of X in TeX2 with NH3, in the gas"], "method": {"program": "The DFT code, in Gaussian basis sets, with all electrons and scalar relativity (X2C).", "structures": "Shapes, conformers and spins were searched with the learned potential OrbMol-v2. The lowest few of each spin were then relaxed in PBE0-D3(BJ), which also gave the harmonic vibrations. That used x2c-TZVPPall on C and H, and the energies' basis on other atoms.", "energies": "Single points on those structures, each with a search for lower electronic states, in x2c-TZVPPall (quadruple zeta from K on) with added diffuse functions, and with no counterpoise correction. Open shells are unrestricted, and so is a singlet where that lowers it. Each species has the spin that is lowest in ωB97M-V, which is the main method. ωB97M(2) is a double hybrid.", "CCSD(T)": "On restricted Hartree–Fock orbitals, in x2c-TZVPPall, plus MP2's change on going to x2c-QZVPPall with added diffuse functions. Hf to Hg instead have cc-pwCVTZ-PP and cc-pwCVQZ-PP, with core potentials. The valence is correlated, with any shells just under it, and the rest is frozen. It isn't extrapolated to a complete basis.", "thermal_terms": "An ideal gas at 1 bar, of rigid rotors with PBE0-D3(BJ)'s unscaled harmonic vibrations. The entropy of modes under about 100 cm⁻¹ is damped by Grimme's formula. Only one conformer counts, so entropies and free energies of floppy molecules are rough. All the methods share these terms, and the spin–orbit shift.", "charges_and_bond_orders": "Intrinsic charges and spin populations come from the DFT code's own form of intrinsic atomic orbitals, and bond orders are Wiberg–Mayer indices in similar orbitals.", "spin_orbit_coupling": "Its shift is that of self-consistent two-component PBE0, in a triple-zeta basis with spin–orbit core potentials on heavy atoms. A light degenerate radical has its first-order lowering instead, and a free F, Cl or Br atom has its hydride's shift plus that lowering (an atom's from the DFT code's built-in PBE atom)."}, "check_against_measurements": "This reaction counts as unchecked, as the check had too few cases like it. On 30 measured exchange enthalpies (nearly all the mean, per ligand, of replacing all of a centre's halides, methyls or hydrides with HF or water), ωB97M-V is off by a mean of 5 kJ/mol (11%), and passes the marks that were set beforehand.", "check_of_the_search": "Of 139 random reactions that were searched again, with 2.5 times the effort and other random starts, 0 of 263 species and 2 of 32 saddles came out over 4 kJ/mol lower. The largest fall in a barrier was 41 kJ/mol (13%). The reaction enthalpies moved by a mean of 0.1 kJ/mol (0.04%). That leaves out 1 whose repeat hadn't ended.", "products_less_reactants": {"enthalpy_at_298_K_kJ_per_mol": {"ωB97M-V": 31.2, "PBE0-D3(BJ)": 33.0, "r²SCAN-D4": 32.0, "ωB97M(2)": 27.9, "CCSD(T)": 28.1}, "agreement": "The 5 values agree on its sign. They span 5 kJ/mol, or 16% of ωB97M-V's.", "its_parts_kJ_per_mol": {"ωB97M-V electronic energy": 36.1, "spin–orbit shift": 2.4, "PBE0-D3(BJ) zero-point energy": -6.8, "heating to 298 K": -0.6}, "PBE0-D3(BJ)_entropy_at_298_K_J_per_mol_K": -4, "ωB97M-V_Gibbs_energy_at_1_bar_kJ_per_mol": {"298 K": 32, "500 K": 33, "700 K": 32}, "D3(BJ)_dispersion's_part_of_PBE0's_value_kJ_per_mol": -0.2}, "barrier": {"path": "One step, in the reactant's spin, in which one molecule of the co-reactant binds to the centre, and passes a hydrogen to the leaving ligand's donor atom. No other mechanism was searched, and one may be faster. Any complex of the two reactants isn't calculated here. Where a Lewis acid meets a base such as NH3 or H2O, the barrier from their complex can be higher by 100 kJ/mol or more.", "search": "It's the lowest found in 16 tries with the learned potential OrbMol-v2, refined in PBE0-D3(BJ). It was followed downhill to both sides in PBE0-D3(BJ) too.", "check_against_measurements": "This kind of step is unchecked, as the check had no such case. A check on 9 measured activation energies (of β-hydride elimination from alkyls of B, Al and Ga, and of the decay of SiH4, Si2H6 and GeH4) missed its marks, as only 5 gave a saddle in PBE0. With ωB97M-V added for such saddles, 9 of the same cases give one, and ωB97M-V is off by a mean of 10 kJ/mol (6.3%), and most on Si2H6, whose saddle lies under its products. Its changes between like molecules are 83% off, and too few are clear for a verdict.", "notes": ["In enthalpy the saddle lies below the separate products, so parting those takes more than this barrier."], "from_the_separate_reactants_to_the_saddle_without_tunnelling": {"enthalpy_at_298_K_kJ_per_mol": {"ωB97M-V": 19.1, "PBE0-D3(BJ)": 8.5, "r²SCAN-D4": 5.3, "ωB97M(2)": 17.4, "CCSD(T)": 17.7}, "agreement": "The 5 values agree on its sign. They span 14 kJ/mol, or 72% of ωB97M-V's.", "its_parts_kJ_per_mol": {"ωB97M-V electronic energy": 25.9, "spin–orbit shift": 1.7, "PBE0-D3(BJ) zero-point energy": -3.5, "heating to 298 K": -5.0}, "PBE0-D3(BJ)_entropy_at_298_K_J_per_mol_K": -151, "ωB97M-V_Gibbs_energy_at_1_bar_kJ_per_mol": {"298 K": 64, "500 K": 96, "700 K": 128}, "D3(BJ)_dispersion's_part_of_PBE0's_value_kJ_per_mol": -7.7}, "saddle_in_PBE0-D3(BJ)": {"imaginary_wavenumber_cm⁻¹": 242, "breaking": [{"bond": "N–H", "length_Å": 1.481, "order": 0.29}, {"bond": "Te–Cl", "length_Å": 3.14, "order": 0.1}], "forming": [{"bond": "Cl–H", "length_Å": 1.419, "order": 0.63}, {"bond": "Te–N", "length_Å": 2.048, "order": 0.86}], "moving_hydrogen's_intrinsic_charge_e": 0.24, "centre's_intrinsic_charge_e": 0.65, "atoms_Å": "Te 0.000 0.000 0.000; Cl -1.931 1.101 2.217; Cl 1.861 -0.067 -1.439; N 0.482 1.781 0.888; H -0.733 1.684 1.729; H 1.366 1.734 1.380; H 0.501 2.545 0.223"}}, "rates": {"method": "Transition-state theory for this one path, with no tunnelling or recrossing, for a free precursor molecule in 100 Pa of the co-reactant. It's capped where the step or its reverse would outrun the collisions of hard spheres 5 Å across. Where the two bind by over about 90 kJ/mol, most of the precursor can be held as their complex, and reacts more slowly than this. It's the forward rate alone, in the high-pressure limit, so a small molecule at a reactor's pressure can be far slower, and a surface far faster. The rates aren't checked against measurements, and an error of 10 kJ/mol changes one 8-fold at 300 °C. The methods share their entropies, whose error can be tenfold too, and isn't in the spread.", "200 °C": {"log10_of_the_rate_per_s": {"ωB97M-V": -0.1, "PBE0-D3(BJ)": 1.0, "r²SCAN-D4": 1.4, "ωB97M(2)": 0.1, "CCSD(T)": 0.0}, "spread_across_methods_in_powers_of_ten": 1.5, "in_ωB97M-V": {"set_by": "the saddle", "ΔH_kJ_per_mol": 19, "log10_of_the_prefactor_of_exp(−ΔH/RT)_per_s": 2.0}}, "300 °C": {"log10_of_the_rate_per_s": {"ωB97M-V": 0.3, "PBE0-D3(BJ)": 1.2, "r²SCAN-D4": 1.5, "ωB97M(2)": 0.4, "CCSD(T)": 0.4}, "spread_across_methods_in_powers_of_ten": 1.3, "in_ωB97M-V": {"set_by": "the saddle", "ΔH_kJ_per_mol": 20, "log10_of_the_prefactor_of_exp(−ΔH/RT)_per_s": 2.1}}, "400 °C": {"log10_of_the_rate_per_s": {"ωB97M-V": 0.6, "PBE0-D3(BJ)": 1.4, "r²SCAN-D4": 1.6, "ωB97M(2)": 0.7, "CCSD(T)": 0.7}, "spread_across_methods_in_powers_of_ten": 1.1, "in_ωB97M-V": {"set_by": "the saddle", "ΔH_kJ_per_mol": 21, "log10_of_the_prefactor_of_exp(−ΔH/RT)_per_s": 2.2}}}, "species": [{"species": "TeCl2", "name": "tellurium dichloride", "formula": "Cl2Te", "spin": "singlet", "starts_relaxed": {"by the learned potential": 8, "by DFT, until clearly higher": 3}, "in_PBE0-D3(BJ)": {"bonds_to_the_centre": [{"ligand": "Cl", "count": 2, "distances_Å": {"Te–Cl": 2.319}, "bond_order": 0.91, "relaxed_force_constant_N_per_m": 239, "ligand's_intrinsic_charge_e": -0.3}], "angles_degrees": {"Cl–Te–Cl": [99]}, "centre's_charge_e": {"intrinsic": 0.59, "Bader": 0.9}, "dipole_moment_D": 1.8, "highest_filled_level_eV": -6.65, "orbital_gap_eV": 3.97, "zero_point_energy_kJ_per_mol": 5.4, "entropy_at_298_K_J_per_mol_K": 304, "strongest_harmonic_infrared_bands_[cm⁻¹,km/mol]": [[129, 1], [374, 54], [392, 15]], "atoms_Å": "Te 0.000 0.000 0.000; Cl -0.679 -0.374 2.185; Cl 1.913 -1.310 -0.009"}}, {"species": "NH3", "name": "ammonia", "formula": "H3N", "smiles": "N", "spin": "singlet"}, {"species": "TeCl(NH2)", "name": "amidochlorotellurium", "formula": "H2ClNTe", "spin": "singlet", "starts_relaxed": {"by the learned potential": 24, "by DFT, until clearly higher": 3}, "in_PBE0-D3(BJ)": {"bonds_to_the_centre": [{"ligand": "Cl", "count": 1, "distances_Å": {"Te–Cl": 2.362}, "bond_order": 0.8, "relaxed_force_constant_N_per_m": 203, "ligand's_intrinsic_charge_e": -0.37}, {"ligand": "NH2", "count": 1, "distances_Å": {"Te–N": 1.97}, "bond_order": 1.02, "relaxed_force_constant_N_per_m": 289, "ligand's_intrinsic_charge_e": -0.24}], "angles_degrees": {"Cl–Te–N": [102]}, "centre's_charge_e": {"intrinsic": 0.62, "Bader": 0.92}, "dipole_moment_D": 1.96, "highest_filled_level_eV": -6.36, "orbital_gap_eV": 4.38, "zero_point_energy_kJ_per_mol": 71.3, "entropy_at_298_K_J_per_mol_K": 306, "strongest_harmonic_infrared_bands_[cm⁻¹,km/mol]": [[352, 59], [426, 23], [508, 176], [3567, 26], [3679, 45]], "atoms_Å": "Te 0.000 0.000 0.000; Cl -2.102 0.943 -0.522; N 0.177 0.393 1.923; H 0.262 1.370 2.161; H -0.479 -0.081 2.525"}}, {"species": "HCl", "name": "hydrogen chloride", "formula": "HCl", "smiles": "Cl", "spin": "singlet"}], "run_times": ["search over shapes, conformers and spins, with the learned potential OrbMol-v2, 4 runs (2 to 5 atoms): 9 to 29 s each on 4 vCPUs (AMD EPYC).", "PBE0-D3(BJ) relaxations and vibrations, in the DFT code, 4 runs (2 to 5 atoms): 4 to 155 s each on 4 vCPUs (AMD EPYC).", "single points in four functionals, with PBE0's charges and bond orders, in the DFT code, 5 runs (2 to 7 atoms): 8 to 117 s each on 4 vCPUs (AMD EPYC).", "PBE0 single points without and with spin–orbit coupling, in the DFT code, 5 runs (2 to 7 atoms): 3 to 14 s each on 4 vCPUs (AMD EPYC).", "CCSD(T) in a triple-zeta basis, and MP2 in a quadruple-zeta one, in the DFT code, 3 runs (3 to 7 atoms): 7 to 31 s each on 8 vCPUs (AMD EPYC).", "CCSD(T) in a triple-zeta basis, and MP2 in a quadruple-zeta one, in the DFT code, 2 runs (2 to 4 atoms): 3 s each on 4 vCPUs (AMD EPYC).", "search for the saddle point, with the learned potential OrbMol-v2 (7 atoms): 90 s on 4 vCPUs (AMD EPYC).", "PBE0-D3(BJ) saddle search and vibrations, in the DFT code (7 atoms): 352 s on 4 vCPUs (AMD EPYC)."]}